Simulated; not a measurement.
{"series": "infrared bands: dissociative adsorption, as the face changes (reaction: BH₃(g) → BH₂* + H*; crystal: Si; cover of the other sites: H)", "what_changes": "the face", "about": "These values are gathered from the members' own records, and the series may have further members that aren't given here. A pair of members is compared in the methods that have both. The methods disagree on it if two put it in opposite orders, each by more than any stated margin, and it's otherwise too close to tell if one is within that margin. Signs are counted likewise. A percentage is null where the mean size is within the margin. Agreement between methods doesn't show that they're right.", "quantities": [{"quantity": "the harmonic wavenumber of the mean M–H stretch of MH₂, after the step, in cm⁻¹", "methods_and_checks": ["Plane-wave PAW DFT on slabs in VASP 6.6.1, with each method's force constants at its own minimum, for the atoms around the named group alone. In the quantity's name, M stands for an added group's central atom, A for one of the face's own atoms other than C, N, O or a chalcogen, and Hal for a halogen. A mean is over r²SCAN+rVV10's modes of that motion, by our code's assignment, whatever their phase or intensity, so neither it nor a highest mode need be where a member's band peaks. The other methods' modes are matched to those. Anharmonicity, which these values lack, lowers a stretch of H by about 4%, or more if it's hydrogen-bonded. Against 31 measured bands of groups on semiconductors, r²SCAN+rVV10's wavenumbers (with anharmonicity for stretches of H, and otherwise harmonic) are a median 0.6% off, or 12 cm⁻¹, with 12 too high. 30 are within 6%, and the worst is 7% off. Of 23 differences of 20 cm⁻¹ or more between like bands, 23 have the right sign, and their median error is 30%. That passed our marks, which were a median of 2.5%, nine in ten within 6%, four signs in five, and differences to 50%."], "members": [{"member": "(110), at two bonded surface atoms (bare Si and bare Si)", "note": "Here it's the mean B–H stretch of BH₂ on Si.", "r²SCAN+rVV10": 2614.0, "rev-vdW-DF2": 2554.0}, {"member": "(111), at two neighbouring top atoms (bare Si and bare Si)", "note": "Here it's the mean B–H stretch of BH₂ on Si.", "r²SCAN+rVV10": 2604.0, "rev-vdW-DF2": 2543.0}], "agreement": {"margin": 10.0, "rev-vdW-DF2 against r²SCAN+rVV10": {"on_each_member's_sign": {"agree": 2, "disagree": 0}, "on_each_pair's_order": {"agree": 0, "disagree": 0, "too_close_to_tell": 1}, "mean_difference": -60.5, "mean_absolute_difference_as_percent_of_the_mean_size": 2.3, "mean_absolute_difference_in_changes_between_members_as_percent_of_their_mean_size": null}}}, {"quantity": "the harmonic wavenumber of the highest heavy-atom stretch of MH₂, after the step, in cm⁻¹", "methods_and_checks": ["Plane-wave PAW DFT on slabs in VASP 6.6.1, with each method's force constants at its own minimum, for the atoms around the named group alone. In the quantity's name, M stands for an added group's central atom, A for one of the face's own atoms other than C, N, O or a chalcogen, and Hal for a halogen. A mean is over r²SCAN+rVV10's modes of that motion, by our code's assignment, whatever their phase or intensity, so neither it nor a highest mode need be where a member's band peaks. The other methods' modes are matched to those. Anharmonicity, which these values lack, lowers a stretch of H by about 4%, or more if it's hydrogen-bonded. Against 31 measured bands of groups on semiconductors, r²SCAN+rVV10's wavenumbers (with anharmonicity for stretches of H, and otherwise harmonic) are a median 0.6% off, or 12 cm⁻¹, with 12 too high. 30 are within 6%, and the worst is 7% off. Of 23 differences of 20 cm⁻¹ or more between like bands, 23 have the right sign, and their median error is 30%. That passed our marks, which were a median of 2.5%, nine in ten within 6%, four signs in five, and differences to 50%."], "members": [{"member": "(110), at two bonded surface atoms (bare Si and bare Si)", "note": "Here it's the highest heavy-atom stretch of BH₂ on Si.", "r²SCAN+rVV10": 674.0, "rev-vdW-DF2": 659.0}, {"member": "(111), at two neighbouring top atoms (bare Si and bare Si)", "note": "Here it's the highest heavy-atom stretch of BH₂ on Si.", "r²SCAN+rVV10": 657.0, "rev-vdW-DF2": 642.0}], "agreement": {"margin": 10.0, "rev-vdW-DF2 against r²SCAN+rVV10": {"on_each_member's_sign": {"agree": 2, "disagree": 0}, "on_each_pair's_order": {"agree": 1, "disagree": 0}, "mean_difference": -15.0, "mean_absolute_difference_as_percent_of_the_mean_size": 2.3, "mean_absolute_difference_in_changes_between_members_as_percent_of_their_mean_size": 0.0}}}, {"quantity": "the harmonic wavenumber of the mean scissor of MH₂, after the step, in cm⁻¹", "methods_and_checks": ["Plane-wave PAW DFT on slabs in VASP 6.6.1, with each method's force constants at its own minimum, for the atoms around the named group alone. In the quantity's name, M stands for an added group's central atom, A for one of the face's own atoms other than C, N, O or a chalcogen, and Hal for a halogen. A mean is over r²SCAN+rVV10's modes of that motion, by our code's assignment, whatever their phase or intensity, so neither it nor a highest mode need be where a member's band peaks. The other methods' modes are matched to those. Anharmonicity, which these values lack, lowers a stretch of H by about 4%, or more if it's hydrogen-bonded. Against 31 measured bands of groups on semiconductors, r²SCAN+rVV10's wavenumbers (with anharmonicity for stretches of H, and otherwise harmonic) are a median 0.6% off, or 12 cm⁻¹, with 12 too high. 30 are within 6%, and the worst is 7% off. Of 23 differences of 20 cm⁻¹ or more between like bands, 23 have the right sign, and their median error is 30%. That passed our marks, which were a median of 2.5%, nine in ten within 6%, four signs in five, and differences to 50%."], "members": [{"member": "(110), at two bonded surface atoms (bare Si and bare Si)", "note": "Here it's the mean scissor of BH₂ on Si.", "r²SCAN+rVV10": 1128.0, "rev-vdW-DF2": 1097.0}, {"member": "(111), at two neighbouring top atoms (bare Si and bare Si)", "note": "Here it's the mean scissor of BH₂ on Si.", "r²SCAN+rVV10": 1132.0, "rev-vdW-DF2": 1104.0}], "agreement": {"margin": 10.0, "rev-vdW-DF2 against r²SCAN+rVV10": {"on_each_member's_sign": {"agree": 2, "disagree": 0}, "on_each_pair's_order": {"agree": 0, "disagree": 0, "too_close_to_tell": 1}, "mean_difference": -29.5, "mean_absolute_difference_as_percent_of_the_mean_size": 2.6, "mean_absolute_difference_in_changes_between_members_as_percent_of_their_mean_size": null}}}]}